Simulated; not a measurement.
{"reaction": "Y(iPrCp)3 → Y(iPrCp)2 + iPrCp", "what": "Loss of iPrCp from tris(isopropylcyclopentadienyl)yttrium as a radical, in the gas", "ligands": {"iPrCp": "isopropylcyclopentadienyl"}, "about": "Each species is calculated as one uncharged molecule in vacuum, in its lowest form found, whatever its form in a real solid, liquid or vapour. Molecules are chosen to fill series, and some have never been made.", "series": ["Loss of iPrCp from M(iPrCp)3 as a radical, in the gas", "Loss of X from YX3 as a radical, in the gas"], "method": {"program": "The DFT code, in Gaussian basis sets, with all electrons and scalar relativity (X2C).", "structures": "Shapes, conformers and spins were searched with the learned potential OrbMol-v2. The lowest few of each spin were then relaxed in PBE0-D3(BJ), which also gave the harmonic vibrations. That used x2c-TZVPPall on C and H, and the energies' basis on other atoms.", "energies": "Single points on those structures, each with a search for lower electronic states, in x2c-TZVPPall (quadruple zeta from K on) with added diffuse functions, and with no counterpoise correction. Open shells are unrestricted, and so is a singlet where that lowers it. Each species has the spin that is lowest in ωB97M-V, which is the main method. ωB97M(2) is a double hybrid. Its second-order term can fail badly for a partly filled d shell, above all in the first row.", "thermal_terms": "An ideal gas at 1 bar, of rigid rotors with PBE0-D3(BJ)'s unscaled harmonic vibrations. The entropy of modes under about 100 cm⁻¹ is damped by Grimme's formula. Only one conformer counts, so entropies and free energies of floppy molecules are rough. All the methods share these terms, and the spin–orbit shift.", "charges_and_bond_orders": "Intrinsic charges and spin populations come from the DFT code's own form of intrinsic atomic orbitals, and bond orders are Wiberg–Mayer indices in similar orbitals.", "spin_orbit_coupling": "Its shift is that of self-consistent two-component PBE0, in a triple-zeta basis with spin–orbit core potentials on heavy atoms. A light degenerate radical has its first-order lowering instead, and a free F, Cl or Br atom has its hydride's shift plus that lowering (an atom's from the DFT code's built-in PBE atom)."}, "check_against_measurements": "This reaction counts as unchecked, as the check had too few cases like it. On 30 measured transition metals' bond enthalpies (nearly all to F, Cl or methyl, and none of them to Zr or Hf), ωB97M-V is off by a mean of 18 kJ/mol (4.8%), and passes the marks that were set beforehand.", "check_of_the_search": "Of 139 random reactions that were searched again, with 2.5 times the effort and other random starts, 0 of 263 species and 2 of 32 saddles came out over 4 kJ/mol lower. The largest fall in a barrier was 41 kJ/mol (13%). The reaction enthalpies moved by a mean of 0.1 kJ/mol (0.04%). That leaves out 1 whose repeat hadn't ended.", "products_less_reactants": {"enthalpy_at_298_K_kJ_per_mol": {"ωB97M-V": 410.4, "PBE0-D3(BJ)": 385.4, "r²SCAN-D4": 377.5, "ωB97M(2)": 404.5}, "agreement": "The 4 values agree on its sign. They span 33 kJ/mol, or 8% of ωB97M-V's.", "its_parts_kJ_per_mol": {"ωB97M-V electronic energy": 421.9, "spin–orbit shift": 0.0, "PBE0-D3(BJ) zero-point energy": -11.9, "heating to 298 K": 0.4}, "PBE0-D3(BJ)_entropy_at_298_K_J_per_mol_K": 223, "ωB97M-V_Gibbs_energy_at_1_bar_kJ_per_mol": {"298 K": 344, "500 K": 297, "700 K": 250}, "D3(BJ)_dispersion's_part_of_PBE0's_value_kJ_per_mol": 40.2}, "the_broken_bond_in_PBE0-D3(BJ)": {"ligand": "iPrCp", "binds": "by 5 of its 5 possible donor atoms", "distances_Å": {"Y–C": [2.645, 2.645, 2.667, 2.7, 2.72]}, "sum_of_those_bonds'_orders": 0.98, "ligand's_intrinsic_charge_e": -0.41, "ligand's_Bader_charge_e": -0.65, "electronic_energy_to_part_the_unrelaxed_fragments_kJ_per_mol": 437, "their_relaxation_afterwards_kJ_per_mol": {"the rest": -24, "the ligand": -17}}, "ceilings_on_the_rate": {"method": "A rough ceiling, as no path was searched: the equilibrium constant, times the rate at which the two products would rejoin if every collision of hard spheres 5 Å across did so, and at most kT/h. A barrier to rejoining, a change of spin or the need to line up makes the real rate lower, perhaps by powers of ten. It's the forward rate alone, in the high-pressure limit, so a small molecule at a reactor's pressure can be far slower, and a surface far faster. The rates aren't checked against measurements, and an error of 10 kJ/mol changes one 8-fold at 300 °C. The methods share their entropies, whose error can be tenfold too, and isn't in the spread.", "200 °C": {"log10_of_the_rate_per_s": {"ωB97M-V": -23.8, "PBE0-D3(BJ)": -21.0, "r²SCAN-D4": -20.2, "ωB97M(2)": -23.2}, "spread_across_methods_in_powers_of_ten": 3.6, "in_ωB97M-V": {"set_by": "the products' parting", "ΔH_kJ_per_mol": 409, "log10_of_the_prefactor_of_exp(−ΔH/RT)_per_s": 21.3}}, "300 °C": {"log10_of_the_rate_per_s": {"ωB97M-V": -15.9, "PBE0-D3(BJ)": -13.6, "r²SCAN-D4": -12.9, "ωB97M(2)": -15.3}, "spread_across_methods_in_powers_of_ten": 3.0, "in_ωB97M-V": {"set_by": "the products' parting", "ΔH_kJ_per_mol": 408, "log10_of_the_prefactor_of_exp(−ΔH/RT)_per_s": 21.3}}, "400 °C": {"log10_of_the_rate_per_s": {"ωB97M-V": -10.3, "PBE0-D3(BJ)": -8.4, "r²SCAN-D4": -7.8, "ωB97M(2)": -9.9}, "spread_across_methods_in_powers_of_ten": 2.6, "in_ωB97M-V": {"set_by": "the products' parting", "ΔH_kJ_per_mol": 407, "log10_of_the_prefactor_of_exp(−ΔH/RT)_per_s": 21.3}}}, "species": [{"species": "Y(iPrCp)3", "name": "tris(isopropylcyclopentadienyl)yttrium", "formula": "C24H33Y", "spin": "singlet", "starts_relaxed": {"by the learned potential": 48, "by DFT, until clearly higher": 2}, "in_PBE0-D3(BJ)": {"bonds_to_the_centre": [{"ligand": "iPrCp", "count": 1, "binds": "by 5 of its 5 possible donor atoms", "distances_Å": {"Y–C": [2.646, 2.65, 2.669, 2.69, 2.714]}, "sum_of_those_bonds'_orders": 0.98, "ligand's_intrinsic_charge_e": -0.41}, {"ligand": "iPrCp", "count": 1, "binds": "by 5 of its 5 possible donor atoms", "distances_Å": {"Y–C": [2.645, 2.645, 2.667, 2.7, 2.72]}, "sum_of_those_bonds'_orders": 0.98, "ligand's_intrinsic_charge_e": -0.41}, {"ligand": "iPrCp", "count": 1, "binds": "by 5 of its 5 possible donor atoms", "distances_Å": {"Y–C": [2.637, 2.657, 2.664, 2.708, 2.71]}, "sum_of_those_bonds'_orders": 0.98, "ligand's_intrinsic_charge_e": -0.41}], "angles_degrees": {"iPrCp–Y–iPrCp": [120]}, "centre's_charge_e": {"intrinsic": 1.23, "Bader": 1.94}, "dipole_moment_D": 0.3, "highest_filled_level_eV": -5.43, "orbital_gap_eV": 4.37, "zero_point_energy_kJ_per_mol": 1325.6, "entropy_at_298_K_J_per_mol_K": 722, "strongest_harmonic_infrared_bands_[cm⁻¹,km/mol]": [[787, 344], [864, 92], [3041, 122], [3119, 153], [3128, 103]], "atoms_Å": "Y 0.000 0.000 0.000; C -0.078 2.313 1.291; C 1.307 2.056 1.139; C 2.281 2.862 0.328; C 2.549 4.213 0.985; C 1.816 3.047 -1.112; C 1.617 0.956 1.958; C 0.437 0.509 2.583; C -0.612 1.366 2.182; H -0.627 3.111 0.814; H 3.225 2.306 0.309; H 1.634 4.810 1.020; H 2.902 4.086 2.009; H 3.300 4.778 0.429; H 1.684 2.087 -1.621; H 0.863 3.581 -1.149; H 2.541 3.624 -1.691; H 2.597 0.516 2.062; H 0.360 -0.310 3.283; H -1.639 1.306 2.507; C -2.418 1.159 -0.458; C -2.690 -0.184 -0.148; C -3.510 -0.671 1.013; C -2.816 -1.779 1.794; C -4.890 -1.126 0.545; C -2.149 -0.972 -1.196; C -1.554 -0.112 -2.137; C -1.696 1.210 -1.666; H -2.700 2.005 0.150; H -3.650 0.181 1.687; H -3.424 -2.109 2.638; H -1.856 -1.441 2.195; H -2.631 -2.649 1.160; H -4.803 -1.983 -0.128; H -5.401 -0.329 0.002; H -5.514 -1.422 1.392; H -2.215 -2.047 -1.278; H -1.067 -0.409 -3.052; H -1.352 2.104 -2.167; C 0.826 -2.065 -1.548; C 0.993 -2.509 -0.220; C 0.315 -3.704 0.393; C 0.442 -3.740 1.908; C 0.865 -4.993 -0.217; C 2.009 -1.713 0.359; C 2.447 -0.779 -0.598; C 1.704 -0.992 -1.780; H 0.125 -2.474 -2.259; H -0.752 -3.655 0.142; H 1.486 -3.859 2.206; H 0.065 -2.827 2.372; H -0.117 -4.582 2.320; H 0.351 -5.867 0.191; H 0.745 -4.999 -1.301; H 1.931 -5.089 0.001; H 2.387 -1.810 1.364; H 3.221 -0.040 -0.458; H 1.814 -0.450 -2.709"}}, {"species": "Y(iPrCp)2", "name": "bis(isopropylcyclopentadienyl)yttrium", "formula": "C16H22Y", "spin": "doublet", "⟨S²⟩_in_ωB97M-V": 0.751, "starts_relaxed": {"by the learned potential": 32, "by DFT, until clearly higher": 3}, "in_PBE0-D3(BJ)": {"bonds_to_the_centre": [{"ligand": "iPrCp", "count": 2, "binds": "by 5 of its 5 possible donor atoms", "distances_Å": {"Y–C": [2.605, 2.612, 2.616, 2.618, 2.639]}, "sum_of_those_bonds'_orders": 1.1, "ligand's_intrinsic_charge_e": -0.4}], "angles_degrees": {"iPrCp–Y–iPrCp": [138]}, "centre's_charge_e": {"intrinsic": 0.79, "Bader": 1.38}, "centre's_intrinsic_spin_population": 0.96, "dipole_moment_D": 0.48, "highest_filled_level_eV": -3.34, "orbital_gap_eV": 1.95, "zero_point_energy_kJ_per_mol": 882.7, "entropy_at_298_K_J_per_mol_K": 569, "strongest_harmonic_infrared_bands_[cm⁻¹,km/mol]": [[784, 185], [857, 104], [3042, 116], [3124, 154], [3225, 99]], "atoms_Å": "Y 0.000 0.000 0.000; C 0.410 -2.537 -0.502; C 0.892 -2.347 0.813; C 2.295 -2.561 1.308; C 3.340 -2.394 0.215; C 2.416 -3.938 1.959; C -0.224 -2.039 1.624; C -1.386 -2.054 0.825; C -0.992 -2.358 -0.493; H 1.007 -2.800 -1.362; H 2.492 -1.814 2.086; H 4.346 -2.491 0.627; H 3.225 -3.163 -0.553; H 3.260 -1.421 -0.273; H 1.694 -4.057 2.769; H 2.225 -4.724 1.225; H 3.418 -4.089 2.367; H -0.191 -1.854 2.688; H -2.394 -1.873 1.166; H -1.646 -2.447 -1.348; C 0.152 2.254 1.325; C 1.023 1.374 2.006; C 0.928 0.924 3.437; C -0.495 0.952 3.972; C 1.847 1.774 4.314; C 2.093 1.088 1.128; C 1.896 1.795 -0.077; C 0.691 2.513 0.044; H -0.757 2.677 1.724; H 1.292 -0.109 3.487; H -0.879 1.974 4.003; H -1.172 0.362 3.349; H -0.532 0.557 4.989; H 1.529 2.819 4.297; H 2.878 1.734 3.961; H 1.825 1.427 5.351; H 2.939 0.455 1.358; H 2.556 1.790 -0.932; H 0.255 3.156 -0.707"}}, {"species": "iPrCp", "name": "isopropylcyclopentadienyl radical", "formula": "C8H11", "smiles": "CC(C)C1=CC=C[CH]1", "spin": "doublet", "⟨S²⟩_in_ωB97M-V": 0.766}], "run_times": ["search over shapes, conformers and spins, with the learned potential OrbMol-v2, 3 runs (19 to 58 atoms): 40 to 1,331 s each on 4 vCPUs (AMD EPYC).", "PBE0-D3(BJ) relaxations and vibrations, in the DFT code (58 atoms): 1,331 s on 32 vCPUs (AMD EPYC).", "single points in four functionals, with PBE0's charges and bond orders, in the DFT code (58 atoms): 631 s on 32 vCPUs (AMD EPYC).", "PBE0-D3(BJ) relaxations and vibrations, in the DFT code (39 atoms): 2,555 s on 16 vCPUs (AMD EPYC).", "single points in four functionals, with PBE0's charges and bond orders, in the DFT code (39 atoms): 1,161 s on 16 vCPUs (AMD EPYC).", "PBE0-D3(BJ) relaxations and vibrations, in the DFT code (19 atoms): 66 s on 8 vCPUs (AMD EPYC).", "single points in four functionals, with PBE0's charges and bond orders, in the DFT code (19 atoms): 61 s on 8 vCPUs (AMD EPYC).", "PBE0 single points without and with spin–orbit coupling, in the DFT code (58 atoms): 82 s on 32 vCPUs (Intel Xeon).", "PBE0 single points without and with spin–orbit coupling, in the DFT code (39 atoms): 905 s on 16 vCPUs (AMD EPYC).", "PBE0 single points without and with spin–orbit coupling, in the DFT code (19 atoms): 45 s on 4 vCPUs (AMD EPYC).", "PBE0-D3(BJ) single points of the two unrelaxed fragments, in the DFT code (39 atoms): 58 s on 16 vCPUs (AMD EPYC)."]}